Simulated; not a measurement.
{"formula": "Na2Te", "space_group": "Fm-3m", "property": "the band gap in LAK, TASK, mTASK or HLE17, semilocal stand-ins for a hybrid", "method": {"name": "a meta-GGA made for gaps, starting from the crystal as relaxed in r²SCAN+rVV10", "program": "VASP 6.6.1", "settings": {"functional": "HLE17"}, "run_in": "HLE17", "in_general": "Each meta-GGA is self-consistent on the ground state's structure and magnetic order, without spin–orbit coupling. In our tests against measured gaps, mean errors for s–p semiconductors and wide-gap insulators were: TASK +0.1 and −0.5 eV, mTASK +0.4 and +0.5, LAK −0.2 and −2.4, HLE17 −0.3 and −1.7, and r²SCAN −0.6 and −2.5. All were low for oxides with empty d shells, and TASK averaged −0.7 in oxides and fluorides. VASP gives the levels, and our own scripts find the band edges. Any check in GPAW calls Libxc through a wrapper of our own for LAK and HLE17, and makes some of its PAW files afresh.", "caveats": ["HLE17's authors scaled its exchange and correlation empirically, partly to match semiconductors' measured band gaps, and this crystal may have been among those used."]}, "values": {"band_gap_in_HLE17_in_eV": 3.17, "excess_of_the_least_direct_gap_over_the_band_gap_in_HLE17_in_eV": 0}, "structure": {"cell": {"a": 7.239}, "sites": [["Na", "8c", 0.25, 0.25, 0.25], ["Te", "4a", 0, 0, 0]], "relaxed_in": "r²SCAN+rVV10", "starting_structure": "a measured one from the Crystallography Open Database"}, "notes_on_the_results": {"notes": ["Band gap in HLE17, by VASP, on the structure that r²SCAN+rVV10 gave: 3.17 eV, direct, at Γ.", "Band gap in r²SCAN+rVV10 itself, by our DFT code in the ground state: 2.64 eV, direct, at Γ."]}, "run_times": {"this_calculation": ["VASP, HLE17 ground state and band-edge search (3 atoms, 5×5×5 k-mesh): 30 s on 16 vCPUs (AMD EPYC)."]}}